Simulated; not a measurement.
{"material": "amorphous BeGeO₃ on GaN", "family": "amorphous insulators on GaN and silicon carbide", "design": {"channel": "GaN", "host": "Be", "guest": "Ge", "share": 0.5, "nitrogen": 0}, "what": "one periodic stack of amorphous BeGeO₃ and GaN(0001), with two interfaces", "formula": "Be27Ga120Ge27H18N120O90", "method": "Quenched from the melt with the learned potential PET-MAD, and partly relaxed in r²SCAN with the channel's inner planes held. The barriers use this stack's line-up, HSE06 edges for the channel, and dielectric-dependent PBE0 edges for the vibrating glass. The channel is two mirrored halves, whose backs are capped with hydrogen and face each other across a gap.", "check_against_measurements": {"summary": "Barriers for holes were compared with 18 photoemission values from three groups, mostly of simple oxides on GaN. A change of insulator within one group's values was 0.63 eV off, against 1.03 eV for predicting no change, but among the metal oxides alone it was hardly better than predicting no change. Barriers for electrons failed the same check (1.6 eV off, no better than no change), and oxynitrides, the interface's own dipole and the other properties are unchecked.", "properties": {"barrier for holes": {"bar": "missed, with an error in a change of 0.63 eV, where 0.5 was allowed and predicting no change gives 1.03", "least_change_taken_as_resolved": "0.65 eV"}}, "failed": {"barrier for electrons": "an error in a change of 1.63 eV, against a bar of 0.50 and 1.60 for predicting no change"}}, "known_limit": "Against 12 measured cases on GaN and SiC, ten of this method's conduction edges were within about 0.8 eV, as often high as low. MgO's was about 3 eV too low, and that of an oxide of Al and Ti 1.5 eV too high. So a change in the barrier for electrons between insulators was no better than predicting none.", "caveats": ["By our own rule, a cell is partly crystallised if its cations' strongest Bragg peak is over half a perfect crystal's. Glassy ones have 0.15 to 0.4 of it, and some lie between.", "The hybrid's gaps of these glasses can miss those of real films by about 2 eV either way. Silica's is 9.9 eV against a measured 8.9 (Afanas'ev and Stesmans, 2000), and MgO's barriers on GaN are 2.3 eV for holes and 0.1 for electrons, against a measured 1.2 and 2.8 (Supardan and colleagues, 2019)."], "quench_ps": 15.0, "partly_crystallised": false, "strongest_bragg_peak_of_the_cations": 0.173, "barriers_ev": {"electrons": 1.579, "holes": 2.105}, "r2scan_gap_at_one_k_point_ev": 1.887, "largest_force_left_ev_angstrom": 0.091, "structure_from_learned_potential": {"lattice_angstrom": [[9.567, 5.524, 0.0], [-9.567, 5.524, 0.0], [0.0, 0.0, 45.656]], "sites_fractional": [["Ga", 0.999, 0.5129, 0.6166], ["Ga", 0.1703, 0.8372, 0.6147], ["Ga", 0.9999, 0.0065, 0.6144], ["Ga", 0.1614, 0.3333, 0.612], ["Ga", 0.3245, 0.6643, 0.6136], ["Ga", 0.3319, 0.1657, 0.6145], ["Ga", 0.4964, 0.4995, 0.6146], ["Ga", 0.6641, 0.8352, 0.6147], ["Ga", 0.4955, 0.0011, 0.613], ["Ga", 0.6593, 0.3356, 0.6149], ["Ga", 0.8351, 0.6771, 0.6147], ["Ga", 0.8291, 0.1737, 0.6147], ["N", 0.1628, 0.6698, 0.599], ["N", 0.3318, 0.002, 0.5991], ["N", 0.1658, 0.1681, 0.6003], ["N", 0.3313, 0.5008, 0.6], ["N", 0.4959, 0.8323, 0.6015], ["N", 0.4961, 0.3341, 0.5998], ["N", 0.6646, 0.6679, 0.6008], ["N", 0.8314, 0.0057, 0.601], ["N", 0.6625, 0.1703, 0.6], ["N", 0.8279, 0.5039, 0.6023], ["N", 0.0035, 0.8413, 0.6008], ["N", 0.9953, 0.3419, 0.6011], ["Ga", 0.1658, 0.6669, 0.5573], ["Ga", 0.3328, 0.0001, 0.5572], ["Ga", 0.167, 0.1663, 0.5575], ["Ga", 0.3338, 0.5003, 0.5575], ["Ga", 0.4994, 0.833, 0.558], ["Ga", 0.4996, 0.3331, 0.5576], ["Ga", 0.6664, 0.6663, 0.558], ["Ga", 0.8331, 0.0009, 0.558], ["Ga", 0.6662, 0.1674, 0.5576], ["Ga", 0.8329, 0.5003, 0.5585], ["Ga", 0.0012, 0.8345, 0.5579], ["Ga", 0.9988, 0.3351, 0.5581], ["N", 0.0, 0.5, 0.5436], ["N", 0.1667, 0.8333, 0.5436], ["N", 0.0, 0.0, 0.5436], ["N", 0.1667, 0.3333, 0.5436], ["N", 0.3333, 0.6667, 0.5436], ["N", 0.3333, 0.1667, 0.5436], ["N", 0.5, 0.5, 0.5436], ["N", 0.6667, 0.8333, 0.5436], ["N", 0.5, 0.0, 0.5436], ["N", 0.6667, 0.3333, 0.5436], ["N", 0.8333, 0.6667, 0.5436], ["N", 0.8333, 0.1667, 0.5436], ["Ga", 0.0, 0.5, 0.5008], ["Ga", 0.1667, 0.8333, 0.5008], ["Ga", 0.0, 0.0, 0.5008], ["Ga", 0.1667, 0.3333, 0.5008], ["Ga", 0.3333, 0.6667, 0.5008], ["Ga", 0.3333, 0.1667, 0.5008], ["Ga", 0.5, 0.5, 0.5008], ["Ga", 0.6667, 0.8333, 0.5008], ["Ga", 0.5, 0.0, 0.5008], ["Ga", 0.6667, 0.3333, 0.5008], ["Ga", 0.8333, 0.6667, 0.5008], ["Ga", 0.8333, 0.1667, 0.5008], ["N", 0.1667, 0.6667, 0.4868], ["N", 0.3333, 1.0, 0.4868], ["N", 0.1667, 0.1667, 0.4868], ["N", 0.3333, 0.5, 0.4868], ["N", 0.5, 0.8333, 0.4868], ["N", 0.5, 0.3333, 0.4868], ["N", 0.6667, 0.6667, 0.4868], ["N", 0.8333, 1.0, 0.4868], ["N", 0.6667, 0.1667, 0.4868], ["N", 0.8333, 0.5, 0.4868], ["N", 0.0, 0.8333, 0.4868], ["N", 1.0, 0.3333, 0.4868], ["Ga", 0.1667, 0.6667, 0.4439], ["Ga", 0.3333, 1.0, 0.4439], ["Ga", 0.1667, 0.1667, 0.4439], ["Ga", 0.3333, 0.5, 0.4439], ["Ga", 0.5, 0.8333, 0.4439], ["Ga", 0.5, 0.3333, 0.4439], ["Ga", 0.6667, 0.6667, 0.4439], ["Ga", 0.8333, 1.0, 0.4439], ["Ga", 0.6667, 0.1667, 0.4439], ["Ga", 0.8333, 0.5, 0.4439], ["Ga", 0.0, 0.8333, 0.4439], ["Ga", 1.0, 0.3333, 0.4439], ["N", 0.0, 0.5, 0.4299], ["N", 0.1667, 0.8333, 0.4299], ["N", 0.0, 0.0, 0.4299], ["N", 0.1667, 0.3333, 0.4299], ["N", 0.3333, 0.6667, 0.4299], ["N", 0.3333, 0.1667, 0.4299], ["N", 0.5, 0.5, 0.4299], ["N", 0.6667, 0.8333, 0.4299], ["N", 0.5, 0.0, 0.4299], ["N", 0.6667, 0.3333, 0.4299], ["N", 0.8333, 0.6667, 0.4299], ["N", 0.8333, 0.1667, 0.4299], ["Ga", 0.0, 0.5, 0.387], ["Ga", 0.1667, 0.8333, 0.387], ["Ga", 0.0, 0.0, 0.387], ["Ga", 0.1667, 0.3333, 0.387], ["Ga", 0.3333, 0.6667, 0.387], ["Ga", 0.3333, 0.1667, 0.387], ["Ga", 0.5, 0.5, 0.387], ["Ga", 0.6667, 0.8333, 0.387], ["Ga", 0.5, 0.0, 0.387], ["Ga", 0.6667, 0.3333, 0.387], ["Ga", 0.8333, 0.6667, 0.387], ["Ga", 0.8333, 0.1667, 0.387], ["N", 0.1667, 0.6667, 0.373], ["N", 0.3333, 1.0, 0.373], ["N", 0.1667, 0.1667, 0.373], ["N", 0.3333, 0.5, 0.373], ["N", 0.5, 0.8333, 0.373], ["N", 0.5, 0.3333, 0.373], ["N", 0.6667, 0.6667, 0.373], ["N", 0.8333, 1.0, 0.373], ["N", 0.6667, 0.1667, 0.373], ["N", 0.8333, 0.5, 0.373], ["N", 0.0, 0.8333, 0.373], ["N", 1.0, 0.3333, 0.373], ["H", 0.3333, 1.0, 0.3506], ["H", 0.1667, 0.1667, 0.3506], ["H", 0.3333, 0.5, 0.3506], ["H", 0.5, 0.8333, 0.3506], ["H", 0.6667, 0.6667, 0.3506], ["H", 0.6667, 0.1667, 0.3506], ["H", 0.8333, 0.5, 0.3506], ["H", 0.0, 0.8333, 0.3506], ["H", 1.0, 0.3333, 0.3506], ["Ga", 0.0047, 0.4899, 0.9995], ["Ga", 0.1743, 0.8319, 0.0015], ["Ga", 0.0063, 0.0002, 0.0007], ["Ga", 0.1747, 0.3298, 0.0017], ["Ga", 0.3409, 0.666, 0.0003], ["Ga", 0.3432, 0.1657, 0.0028], ["Ga", 0.5075, 0.4979, 0.0011], ["Ga", 0.6737, 0.828, 0.9991], ["Ga", 0.5047, 0.9987, 0.9996], ["Ga", 0.6761, 0.3336, 0.998], ["Ga", 0.8473, 0.6701, 0.9998], ["Ga", 0.8329, 0.158, 0.9989], ["N", 0.1692, 0.661, 0.0131], ["N", 0.3388, 0.9974, 0.0153], ["N", 0.1739, 0.1647, 0.0146], ["N", 0.338, 0.498, 0.0145], ["N", 0.5073, 0.8323, 0.0134], ["N", 0.5091, 0.332, 0.0143], ["N", 0.6762, 0.6637, 0.0144], ["N", 0.8384, 0.9948, 0.0141], ["N", 0.671, 0.1643, 0.0137], ["N", 0.8442, 0.5013, 0.0135], ["N", 0.0106, 0.8375, 0.0149], ["N", 0.0034, 0.3241, 0.0139], ["Ga", 0.1663, 0.6653, 0.0565], ["Ga", 0.3342, 0.9994, 0.0575], ["Ga", 0.1671, 0.166, 0.0574], ["Ga", 0.3341, 0.5, 0.0571], ["Ga", 0.5015, 0.8337, 0.0563], ["Ga", 0.5023, 0.3338, 0.0569], ["Ga", 0.6684, 0.6668, 0.0567], ["Ga", 0.8336, 0.9992, 0.0566], ["Ga", 0.6672, 0.1667, 0.0562], ["Ga", 0.8345, 0.5002, 0.0562], ["Ga", 0.0009, 0.8338, 0.0571], ["Ga", 0.9996, 0.3317, 0.0567], ["N", 0.0, 0.5, 0.0709], ["N", 0.1667, 0.8333, 0.0709], ["N", 0.0, 0.0, 0.0709], ["N", 0.1667, 0.3333, 0.0709], ["N", 0.3333, 0.6667, 0.0709], ["N", 0.3333, 0.1667, 0.0709], ["N", 0.5, 0.5, 0.0709], ["N", 0.6667, 0.8333, 0.0709], ["N", 0.5, 0.0, 0.0709], ["N", 0.6667, 0.3333, 0.0709], ["N", 0.8333, 0.6667, 0.0709], ["N", 0.8333, 0.1667, 0.0709], ["Ga", 0.0, 0.5, 0.1138], ["Ga", 0.1667, 0.8333, 0.1138], ["Ga", 0.0, 0.0, 0.1138], ["Ga", 0.1667, 0.3333, 0.1138], ["Ga", 0.3333, 0.6667, 0.1138], ["Ga", 0.3333, 0.1667, 0.1138], ["Ga", 0.5, 0.5, 0.1138], ["Ga", 0.6667, 0.8333, 0.1138], ["Ga", 0.5, 0.0, 0.1138], ["Ga", 0.6667, 0.3333, 0.1138], ["Ga", 0.8333, 0.6667, 0.1138], ["Ga", 0.8333, 0.1667, 0.1138], ["N", 0.1667, 0.6667, 0.1278], ["N", 0.3333, 1.0, 0.1278], ["N", 0.1667, 0.1667, 0.1278], ["N", 0.3333, 0.5, 0.1278], ["N", 0.5, 0.8333, 0.1278], ["N", 0.5, 0.3333, 0.1278], ["N", 0.6667, 0.6667, 0.1278], ["N", 0.8333, 1.0, 0.1278], ["N", 0.6667, 0.1667, 0.1278], ["N", 0.8333, 0.5, 0.1278], ["N", 0.0, 0.8333, 0.1278], ["N", 1.0, 0.3333, 0.1278], ["Ga", 0.1667, 0.6667, 0.1707], ["Ga", 0.3333, 1.0, 0.1707], ["Ga", 0.1667, 0.1667, 0.1707], ["Ga", 0.3333, 0.5, 0.1707], ["Ga", 0.5, 0.8333, 0.1707], ["Ga", 0.5, 0.3333, 0.1707], ["Ga", 0.6667, 0.6667, 0.1707], ["Ga", 0.8333, 1.0, 0.1707], ["Ga", 0.6667, 0.1667, 0.1707], ["Ga", 0.8333, 0.5, 0.1707], ["Ga", 0.0, 0.8333, 0.1707], ["Ga", 1.0, 0.3333, 0.1707], ["N", 0.0, 0.5, 0.1847], ["N", 0.1667, 0.8333, 0.1847], ["N", 0.0, 0.0, 0.1847], ["N", 0.1667, 0.3333, 0.1847], ["N", 0.3333, 0.6667, 0.1847], ["N", 0.3333, 0.1667, 0.1847], ["N", 0.5, 0.5, 0.1847], ["N", 0.6667, 0.8333, 0.1847], ["N", 0.5, 0.0, 0.1847], ["N", 0.6667, 0.3333, 0.1847], ["N", 0.8333, 0.6667, 0.1847], ["N", 0.8333, 0.1667, 0.1847], ["Ga", 0.0, 0.5, 0.2275], ["Ga", 0.1667, 0.8333, 0.2275], ["Ga", 0.0, 0.0, 0.2275], ["Ga", 0.1667, 0.3333, 0.2275], ["Ga", 0.3333, 0.6667, 0.2275], ["Ga", 0.3333, 0.1667, 0.2275], ["Ga", 0.5, 0.5, 0.2275], ["Ga", 0.6667, 0.8333, 0.2275], ["Ga", 0.5, 0.0, 0.2275], ["Ga", 0.6667, 0.3333, 0.2275], ["Ga", 0.8333, 0.6667, 0.2275], ["Ga", 0.8333, 0.1667, 0.2275], ["N", 0.1667, 0.6667, 0.2416], ["N", 0.3333, 1.0, 0.2416], ["N", 0.1667, 0.1667, 0.2416], ["N", 0.3333, 0.5, 0.2416], ["N", 0.5, 0.8333, 0.2416], ["N", 0.5, 0.3333, 0.2416], ["N", 0.6667, 0.6667, 0.2416], ["N", 0.8333, 1.0, 0.2416], ["N", 0.6667, 0.1667, 0.2416], ["N", 0.8333, 0.5, 0.2416], ["N", 0.0, 0.8333, 0.2416], ["N", 1.0, 0.3333, 0.2416], ["H", 0.3333, 1.0, 0.2639], ["H", 0.1667, 0.1667, 0.2639], ["H", 0.3333, 0.5, 0.2639], ["H", 0.5, 0.8333, 0.2639], ["H", 0.6667, 0.6667, 0.2639], ["H", 0.6667, 0.1667, 0.2639], ["H", 0.8333, 0.5, 0.2639], ["H", 0.0, 0.8333, 0.2639], ["H", 1.0, 0.3333, 0.2639], ["O", 0.8358, 0.7057, 0.821], ["Be", 0.268, 0.9889, 0.7292], ["Ge", 0.8001, 0.2305, 0.8418], ["Ge", 0.8365, 0.8656, 0.6716], ["O", 0.6955, 0.5999, 0.9156], ["O", 0.2445, 0.3559, 0.7421], ["O", 0.7932, 0.9491, 0.9059], ["Be", 0.3071, 0.4997, 0.8571], ["Be", 0.1321, 0.6646, 0.7857], ["O", 0.1819, 0.664, 0.7037], ["O", 0.6071, 0.9307, 0.8643], ["O", 0.6791, 0.7252, 0.8651], ["O", 0.4747, 0.8347, 0.7066], ["O", 0.1333, 0.5361, 0.796], ["Be", 0.5225, 0.6263, 0.8769], ["Ge", 0.3455, 0.6558, 0.9242], ["Be", 0.1764, 0.6884, 0.6658], ["O", 0.0012, 0.222, 0.9158], ["O", 0.1907, 0.8541, 0.9599], ["Be", 0.0998, 0.5135, 0.831], ["Ge", 0.6096, 0.6424, 0.9413], ["O", 0.863, 0.1341, 0.8598], ["Ge", 0.3759, 0.3152, 0.7355], ["O", 0.0799, 0.4359, 0.7405], ["O", 0.251, 0.4733, 0.6962], ["O", 0.9922, 0.4205, 0.959], ["O", 0.9873, 0.7817, 0.9072], ["O", 0.8901, 0.4832, 0.9148], ["Ge", 0.4065, 0.3025, 0.8809], ["Be", 0.6139, 0.3656, 0.7699], ["O", 0.1514, 0.1943, 0.8464], ["Ge", 0.7364, 0.6204, 0.7894], ["Ge", 0.6348, 0.8123, 0.7106], ["Be", 0.4653, 0.0788, 0.8418], ["O", 0.4976, 0.6506, 0.9128], ["Ge", 0.8241, 0.1014, 0.9239], ["Be", 0.8348, 0.6843, 0.7221], ["O", 0.6543, 0.8496, 0.7476], ["O", 0.6251, 0.1785, 0.8571], ["O", 0.3934, 0.9567, 0.7496], ["O", 0.2027, 0.4999, 0.9112], ["O", 0.6352, 0.2377, 0.7616], ["O", 0.8292, 0.6879, 0.756], ["O", 0.6291, 0.1317, 0.7066], ["Be", 0.9382, 0.6501, 0.6717], ["O", 0.2237, 0.8135, 0.7995], ["O", 0.1171, 0.9096, 0.8398], ["Ge", 0.4275, 0.8239, 0.8692], ["O", 0.4337, 0.351, 0.699], ["O", 0.4985, 0.0194, 0.6538], ["O", 0.9091, 0.9504, 0.8456], ["Ge", 0.3388, 0.6477, 0.7132], ["Ge", 0.0932, 0.3742, 0.9361], ["Be", 0.7711, 0.6684, 0.8518], ["Be", 0.0428, 0.1841, 0.6711], ["O", 0.4768, 0.4556, 0.6536], ["O", 0.1645, 0.4304, 0.8448], ["Ge", 0.85, 0.608, 0.9061], ["O", 0.7599, 0.1817, 0.8043], ["O", 0.03, 0.2091, 0.7034], ["Be", 0.45, 0.962, 0.7163], ["O", 0.7135, 0.35, 0.96], ["Ge", 0.2204, 0.4745, 0.7703], ["O", 0.7485, 0.2029, 0.9118], ["Be", 0.9822, 0.1181, 0.8423], ["O", 0.9375, 0.6497, 0.7058], ["O", 0.3449, 0.15, 0.6544], ["O", 0.5022, 0.4954, 0.9615], ["O", 0.8766, 0.7322, 0.6547], ["O", 0.5721, 0.3401, 0.8941], ["O", 0.4429, 0.0666, 0.9067], ["Ge", 0.6484, 0.1673, 0.6678], ["O", 0.0429, 0.0128, 0.9585], ["O", 0.0118, 0.5829, 0.6549], ["O", 0.5935, 0.648, 0.7931], ["O", 0.3448, 0.993, 0.7007], ["O", 0.9005, 0.7111, 0.961], ["O", 0.4761, 0.9918, 0.9602], ["Be", 0.0011, 0.7805, 0.7622], ["O", 0.2835, 0.271, 0.9086], ["O", 0.0067, 0.8865, 0.7889], ["O", 0.8494, 0.4051, 0.7191], ["O", 0.3562, 0.7979, 0.9053], ["Be", 0.9405, 0.5558, 0.852], ["O", 0.2488, 0.1225, 0.7953], ["O", 0.4057, 0.6594, 0.8614], ["O", 0.4779, 0.8285, 0.798], ["Ge", 0.2147, 0.0897, 0.8327], ["O", 0.8061, 0.1902, 0.6547], ["Ge", 0.3925, 0.9173, 0.7862], ["O", 0.9844, 0.0247, 0.6565], ["Be", 0.1886, 0.8119, 0.8358], ["O", 0.2654, 0.6172, 0.6519], ["Be", 0.1377, 0.3534, 0.7181], ["Be", 0.4567, 0.3017, 0.6667], ["Be", 0.1607, 0.3209, 0.8218], ["Be", 0.6282, 0.1728, 0.792], ["O", 0.1976, 0.0075, 0.921], ["Be", 0.845, 0.4015, 0.9432], ["Ge", 0.6054, 0.2008, 0.8964], ["O", 0.3784, 0.1683, 0.8526], ["Ge", 0.6114, 0.8077, 0.7835], ["Ge", 0.351, 0.0099, 0.9408], ["O", 0.808, 0.0949, 0.9612], ["O", 0.3441, 0.1603, 0.9612], ["O", 0.991, 0.0802, 0.7558], ["O", 0.2787, 0.1347, 0.7405], ["O", 0.4992, 0.6321, 0.7036], ["O", 0.1086, 0.9017, 0.7412], ["O", 0.7658, 0.9443, 0.7986], ["Be", 0.2134, 0.4685, 0.6644], ["O", 0.7964, 0.9747, 0.7004], ["O", 0.765, 0.7462, 0.7029], ["Ge", 0.7476, 0.2425, 0.7339], ["O", 0.5263, 0.4112, 0.7545], ["Ge", 0.2057, 0.1623, 0.9395], ["O", 0.9999, 0.1974, 0.81], ["O", 0.2664, 0.3937, 0.7967], ["O", 0.703, 0.4526, 0.795], ["O", 0.2193, 0.8447, 0.6537], ["O", 0.3394, 0.637, 0.7521], ["O", 0.0414, 0.655, 0.7596], ["Ge", 0.7609, 0.9172, 0.8676], ["Be", 0.4597, 0.4938, 0.6855], ["O", 0.8266, 0.1493, 0.7476], ["O", 0.6759, 0.7989, 0.9597], ["Ge", 0.878, 0.1067, 0.7829], ["Ge", 0.1233, 0.036, 0.7665], ["O", 0.1785, 0.3024, 0.9595], ["O", 0.3569, 0.9102, 0.8498], ["O", 0.4252, 0.4579, 0.8664], ["O", 0.9102, 0.4085, 0.8421], ["Ge", 0.0411, 0.8544, 0.9419], ["Be", 0.9636, 0.8625, 0.8226], ["Ge", 0.0215, 0.5605, 0.7266], ["O", 0.3182, 0.6462, 0.9609], ["Be", 0.9159, 0.0955, 0.7234], ["O", 0.8323, 0.588, 0.8672], ["O", 0.1349, 0.3181, 0.6521], ["O", 0.095, 0.651, 0.8436], ["Be", 0.3344, 0.9989, 0.6671], ["O", 0.4839, 0.0797, 0.8065], ["O", 0.6778, 0.823, 0.6545], ["O", 0.6262, 0.3111, 0.6569]]}, "structure_after_r2scan": {"lattice_angstrom": [[9.567, 5.524, 0.0], [-9.567, 5.524, 0.0], [0.0, 0.0, 45.656]], "sites_fractional": [["Ga", 0.9955, 0.5114, 0.6166], ["Ga", 0.1672, 0.8357, 0.6145], ["Ga", 0.9964, 0.0047, 0.6148], ["Ga", 0.1585, 0.3314, 0.6124], ["Ga", 0.3208, 0.6621, 0.6141], ["Ga", 0.3291, 0.1639, 0.6143], ["Ga", 0.4946, 0.4982, 0.6144], ["Ga", 0.6607, 0.8335, 0.6144], ["Ga", 0.4926, 0.9992, 0.6131], ["Ga", 0.6564, 0.3338, 0.6149], ["Ga", 0.8322, 0.6758, 0.6147], ["Ga", 0.8261, 0.172, 0.6147], ["N", 0.1598, 0.6681, 0.599], ["N", 0.3295, 0.0004, 0.599], ["N", 0.1626, 0.1662, 0.6005], ["N", 0.3285, 0.4991, 0.6003], ["N", 0.4922, 0.8302, 0.6015], ["N", 0.4936, 0.3324, 0.5997], ["N", 0.6623, 0.6668, 0.6007], ["N", 0.8289, 0.0043, 0.601], ["N", 0.6597, 0.1688, 0.6], ["N", 0.8248, 0.5028, 0.6022], ["N", 0.0005, 0.8401, 0.6009], ["N", 0.9927, 0.3405, 0.6012], ["Ga", 0.1655, 0.6667, 0.5574], ["Ga", 0.3326, 0.9999, 0.5572], ["Ga", 0.1664, 0.1661, 0.5576], ["Ga", 0.3333, 0.5002, 0.5577], ["Ga", 0.4987, 0.8326, 0.558], ["Ga", 0.4994, 0.3329, 0.5576], ["Ga", 0.6662, 0.6662, 0.5579], ["Ga", 0.833, 0.0009, 0.558], ["Ga", 0.6659, 0.1673, 0.5576], ["Ga", 0.8324, 0.5002, 0.5585], ["Ga", 0.0009, 0.8346, 0.558], ["Ga", 0.9985, 0.335, 0.5582], ["N", 0.0, 0.5, 0.5436], ["N", 0.1667, 0.8333, 0.5436], ["N", 0.0, 0.0, 0.5436], ["N", 0.1667, 0.3333, 0.5436], ["N", 0.3333, 0.6667, 0.5436], ["N", 0.3333, 0.1667, 0.5436], ["N", 0.5, 0.5, 0.5436], ["N", 0.6667, 0.8333, 0.5436], ["N", 0.5, 0.0, 0.5436], ["N", 0.6667, 0.3333, 0.5436], ["N", 0.8333, 0.6667, 0.5436], ["N", 0.8333, 0.1667, 0.5436], ["Ga", 0.0, 0.5, 0.5008], ["Ga", 0.1667, 0.8333, 0.5008], ["Ga", 0.0, 0.0, 0.5008], ["Ga", 0.1667, 0.3333, 0.5008], ["Ga", 0.3333, 0.6667, 0.5008], ["Ga", 0.3333, 0.1667, 0.5008], ["Ga", 0.5, 0.5, 0.5008], ["Ga", 0.6667, 0.8333, 0.5008], ["Ga", 0.5, 0.0, 0.5008], ["Ga", 0.6667, 0.3333, 0.5008], ["Ga", 0.8333, 0.6667, 0.5008], ["Ga", 0.8333, 0.1667, 0.5008], ["N", 0.1667, 0.6667, 0.4868], ["N", 0.3333, 1.0, 0.4868], ["N", 0.1667, 0.1667, 0.4868], ["N", 0.3333, 0.5, 0.4868], ["N", 0.5, 0.8333, 0.4868], ["N", 0.5, 0.3333, 0.4868], ["N", 0.6667, 0.6667, 0.4868], ["N", 0.8333, 1.0, 0.4868], ["N", 0.6667, 0.1667, 0.4868], ["N", 0.8333, 0.5, 0.4868], ["N", 0.0, 0.8333, 0.4868], ["N", 1.0, 0.3333, 0.4868], ["Ga", 0.1667, 0.6667, 0.4439], ["Ga", 0.3333, 1.0, 0.4439], ["Ga", 0.1667, 0.1667, 0.4439], ["Ga", 0.3333, 0.5, 0.4439], ["Ga", 0.5, 0.8333, 0.4439], ["Ga", 0.5, 0.3333, 0.4439], ["Ga", 0.6667, 0.6667, 0.4439], ["Ga", 0.8333, 1.0, 0.4439], ["Ga", 0.6667, 0.1667, 0.4439], ["Ga", 0.8333, 0.5, 0.4439], ["Ga", 0.0, 0.8333, 0.4439], ["Ga", 1.0, 0.3333, 0.4439], ["N", 0.0, 0.5, 0.4299], ["N", 0.1667, 0.8333, 0.4299], ["N", 0.0, 0.0, 0.4299], ["N", 0.1667, 0.3333, 0.4299], ["N", 0.3333, 0.6667, 0.4299], ["N", 0.3333, 0.1667, 0.4299], ["N", 0.5, 0.5, 0.4299], ["N", 0.6667, 0.8333, 0.4299], ["N", 0.5, 0.0, 0.4299], ["N", 0.6667, 0.3333, 0.4299], ["N", 0.8333, 0.6667, 0.4299], ["N", 0.8333, 0.1667, 0.4299], ["Ga", 0.0, 0.5, 0.387], ["Ga", 0.1667, 0.8333, 0.387], ["Ga", 0.0, 0.0, 0.387], ["Ga", 0.1667, 0.3333, 0.387], ["Ga", 0.3333, 0.6667, 0.387], ["Ga", 0.3333, 0.1667, 0.387], ["Ga", 0.5, 0.5, 0.387], ["Ga", 0.6667, 0.8333, 0.387], ["Ga", 0.5, 0.0, 0.387], ["Ga", 0.6667, 0.3333, 0.387], ["Ga", 0.8333, 0.6667, 0.387], ["Ga", 0.8333, 0.1667, 0.387], ["N", 0.1667, 0.6667, 0.373], ["N", 0.3333, 1.0, 0.373], ["N", 0.1667, 0.1667, 0.373], ["N", 0.3333, 0.5, 0.373], ["N", 0.5, 0.8333, 0.373], ["N", 0.5, 0.3333, 0.373], ["N", 0.6667, 0.6667, 0.373], ["N", 0.8333, 1.0, 0.373], ["N", 0.6667, 0.1667, 0.373], ["N", 0.8333, 0.5, 0.373], ["N", 0.0, 0.8333, 0.373], ["N", 1.0, 0.3333, 0.373], ["H", 0.3333, 1.0, 0.3506], ["H", 0.1667, 0.1667, 0.3506], ["H", 0.3333, 0.5, 0.3506], ["H", 0.5, 0.8333, 0.3506], ["H", 0.6667, 0.6667, 0.3506], ["H", 0.6667, 0.1667, 0.3506], ["H", 0.8333, 0.5, 0.3506], ["H", 0.0, 0.8333, 0.3506], ["H", 1.0, 0.3333, 0.3506], ["Ga", 0.0035, 0.4909, 0.9996], ["Ga", 0.1732, 0.8327, 0.0013], ["Ga", 0.0058, 0.0014, 0.0009], ["Ga", 0.1737, 0.3312, 0.0017], ["Ga", 0.3395, 0.6667, 0.0002], ["Ga", 0.3422, 0.1668, 0.0027], ["Ga", 0.5061, 0.499, 0.001], ["Ga", 0.672, 0.8289, 0.9989], ["Ga", 0.5038, 0.9998, 0.9993], ["Ga", 0.6749, 0.3349, 0.998], ["Ga", 0.8459, 0.6709, 0.9998], ["Ga", 0.8314, 0.1585, 0.9988], ["N", 0.1684, 0.6623, 0.0132], ["N", 0.3378, 0.9984, 0.0152], ["N", 0.1734, 0.1663, 0.0146], ["N", 0.337, 0.4992, 0.0145], ["N", 0.506, 0.8332, 0.0132], ["N", 0.508, 0.3333, 0.0142], ["N", 0.6754, 0.6648, 0.0142], ["N", 0.8373, 0.9957, 0.0139], ["N", 0.6701, 0.1654, 0.0136], ["N", 0.8437, 0.5025, 0.0136], ["N", 0.0099, 0.8384, 0.0149], ["N", 0.0024, 0.3248, 0.0137], ["Ga", 0.1663, 0.6656, 0.0565], ["Ga", 0.3341, 0.9995, 0.0574], ["Ga", 0.1672, 0.1664, 0.0574], ["Ga", 0.3339, 0.5002, 0.0571], ["Ga", 0.5012, 0.8339, 0.0563], ["Ga", 0.5022, 0.334, 0.0569], ["Ga", 0.6683, 0.6669, 0.0566], ["Ga", 0.8333, 0.9993, 0.0566], ["Ga", 0.6669, 0.1668, 0.0562], ["Ga", 0.8344, 0.5004, 0.0563], ["Ga", 0.0009, 0.8338, 0.0571], ["Ga", 0.9995, 0.3317, 0.0567], ["N", 0.0, 0.5, 0.0709], ["N", 0.1667, 0.8333, 0.0709], ["N", 0.0, 0.0, 0.0709], ["N", 0.1667, 0.3333, 0.0709], ["N", 0.3333, 0.6667, 0.0709], ["N", 0.3333, 0.1667, 0.0709], ["N", 0.5, 0.5, 0.0709], ["N", 0.6667, 0.8333, 0.0709], ["N", 0.5, 0.0, 0.0709], ["N", 0.6667, 0.3333, 0.0709], ["N", 0.8333, 0.6667, 0.0709], ["N", 0.8333, 0.1667, 0.0709], ["Ga", 0.0, 0.5, 0.1138], ["Ga", 0.1667, 0.8333, 0.1138], ["Ga", 0.0, 0.0, 0.1138], ["Ga", 0.1667, 0.3333, 0.1138], ["Ga", 0.3333, 0.6667, 0.1138], ["Ga", 0.3333, 0.1667, 0.1138], ["Ga", 0.5, 0.5, 0.1138], ["Ga", 0.6667, 0.8333, 0.1138], ["Ga", 0.5, 0.0, 0.1138], ["Ga", 0.6667, 0.3333, 0.1138], ["Ga", 0.8333, 0.6667, 0.1138], ["Ga", 0.8333, 0.1667, 0.1138], ["N", 0.1667, 0.6667, 0.1278], ["N", 0.3333, 1.0, 0.1278], ["N", 0.1667, 0.1667, 0.1278], ["N", 0.3333, 0.5, 0.1278], ["N", 0.5, 0.8333, 0.1278], ["N", 0.5, 0.3333, 0.1278], ["N", 0.6667, 0.6667, 0.1278], ["N", 0.8333, 1.0, 0.1278], ["N", 0.6667, 0.1667, 0.1278], ["N", 0.8333, 0.5, 0.1278], ["N", 0.0, 0.8333, 0.1278], ["N", 1.0, 0.3333, 0.1278], ["Ga", 0.1667, 0.6667, 0.1707], ["Ga", 0.3333, 1.0, 0.1707], ["Ga", 0.1667, 0.1667, 0.1707], ["Ga", 0.3333, 0.5, 0.1707], ["Ga", 0.5, 0.8333, 0.1707], ["Ga", 0.5, 0.3333, 0.1707], ["Ga", 0.6667, 0.6667, 0.1707], ["Ga", 0.8333, 1.0, 0.1707], ["Ga", 0.6667, 0.1667, 0.1707], ["Ga", 0.8333, 0.5, 0.1707], ["Ga", 0.0, 0.8333, 0.1707], ["Ga", 1.0, 0.3333, 0.1707], ["N", 0.0, 0.5, 0.1847], ["N", 0.1667, 0.8333, 0.1847], ["N", 0.0, 0.0, 0.1847], ["N", 0.1667, 0.3333, 0.1847], ["N", 0.3333, 0.6667, 0.1847], ["N", 0.3333, 0.1667, 0.1847], ["N", 0.5, 0.5, 0.1847], ["N", 0.6667, 0.8333, 0.1847], ["N", 0.5, 0.0, 0.1847], ["N", 0.6667, 0.3333, 0.1847], ["N", 0.8333, 0.6667, 0.1847], ["N", 0.8333, 0.1667, 0.1847], ["Ga", 0.0, 0.5, 0.2275], ["Ga", 0.1667, 0.8333, 0.2275], ["Ga", 0.0, 0.0, 0.2275], ["Ga", 0.1667, 0.3333, 0.2275], ["Ga", 0.3333, 0.6667, 0.2275], ["Ga", 0.3333, 0.1667, 0.2275], ["Ga", 0.5, 0.5, 0.2275], ["Ga", 0.6667, 0.8333, 0.2275], ["Ga", 0.5, 0.0, 0.2275], ["Ga", 0.6667, 0.3333, 0.2275], ["Ga", 0.8333, 0.6667, 0.2275], ["Ga", 0.8333, 0.1667, 0.2275], ["N", 0.1667, 0.6667, 0.2416], ["N", 0.3333, 1.0, 0.2416], ["N", 0.1667, 0.1667, 0.2416], ["N", 0.3333, 0.5, 0.2416], ["N", 0.5, 0.8333, 0.2416], ["N", 0.5, 0.3333, 0.2416], ["N", 0.6667, 0.6667, 0.2416], ["N", 0.8333, 1.0, 0.2416], ["N", 0.6667, 0.1667, 0.2416], ["N", 0.8333, 0.5, 0.2416], ["N", 0.0, 0.8333, 0.2416], ["N", 1.0, 0.3333, 0.2416], ["H", 0.3333, 1.0, 0.2639], ["H", 0.1667, 0.1667, 0.2639], ["H", 0.3333, 0.5, 0.2639], ["H", 0.5, 0.8333, 0.2639], ["H", 0.6667, 0.6667, 0.2639], ["H", 0.6667, 0.1667, 0.2639], ["H", 0.8333, 0.5, 0.2639], ["H", 0.0, 0.8333, 0.2639], ["H", 1.0, 0.3333, 0.2639], ["O", 0.8238, 0.7035, 0.8209], ["Be", 0.2536, 0.9876, 0.7283], ["Ge", 0.7872, 0.2313, 0.8414], ["Ge", 0.8274, 0.8628, 0.672], ["O", 0.6841, 0.5993, 0.9154], ["O", 0.2295, 0.3511, 0.7425], ["O", 0.7803, 0.9519, 0.9055], ["Be", 0.2956, 0.5003, 0.8568], ["Be", 0.1191, 0.6645, 0.7861], ["O", 0.1707, 0.6632, 0.7039], ["O", 0.594, 0.9312, 0.864], ["O", 0.6674, 0.7267, 0.865], ["O", 0.4625, 0.8304, 0.7065], ["O", 0.1223, 0.537, 0.7963], ["Be", 0.5109, 0.6279, 0.8766], ["Ge", 0.335, 0.6561, 0.9242], ["Be", 0.1675, 0.6858, 0.666], ["O", 0.9918, 0.2227, 0.9159], ["O", 0.1853, 0.8553, 0.9596], ["Be", 0.0879, 0.5142, 0.8311], ["Ge", 0.5999, 0.6441, 0.9409], ["O", 0.8499, 0.1337, 0.859], ["Ge", 0.3619, 0.3132, 0.7351], ["O", 0.0659, 0.4337, 0.7413], ["O", 0.2309, 0.4692, 0.697], ["O", 0.9859, 0.4224, 0.959], ["O", 0.9753, 0.7898, 0.9071], ["O", 0.8885, 0.4945, 0.9156], ["Ge", 0.3966, 0.3039, 0.8803], ["Be", 0.5982, 0.3633, 0.7695], ["O", 0.1386, 0.1945, 0.8461], ["Ge", 0.7222, 0.6168, 0.7895], ["Ge", 0.622, 0.8072, 0.7105], ["Be", 0.4531, 0.0779, 0.8416], ["O", 0.4873, 0.6521, 0.9127], ["Ge", 0.8137, 0.1045, 0.9236], ["Be", 0.8208, 0.6782, 0.7221], ["O", 0.6422, 0.8439, 0.7475], ["O", 0.6125, 0.1787, 0.8566], ["O", 0.3812, 0.9537, 0.7496], ["O", 0.1937, 0.4997, 0.9111], ["O", 0.6201, 0.2358, 0.7613], ["O", 0.8151, 0.6826, 0.756], ["O", 0.6197, 0.1307, 0.7063], ["Be", 0.9291, 0.6478, 0.6719], ["O", 0.2114, 0.8141, 0.7995], ["O", 0.1053, 0.9109, 0.8394], ["Ge", 0.415, 0.8246, 0.8693], ["O", 0.4236, 0.3483, 0.6987], ["O", 0.4927, 0.0168, 0.6538], ["O", 0.8965, 0.9505, 0.845], ["Ge", 0.3256, 0.6428, 0.7131], ["Ge", 0.0862, 0.3744, 0.9362], ["Be", 0.7599, 0.6699, 0.8519], ["Be", 0.034, 0.1809, 0.6715], ["O", 0.477, 0.4546, 0.6534], ["O", 0.1519, 0.4308, 0.8449], ["Ge", 0.8423, 0.6143, 0.9064], ["O", 0.7482, 0.1849, 0.8039], ["O", 0.0166, 0.206, 0.7035], ["Be", 0.4332, 0.9537, 0.7165], ["O", 0.7085, 0.3549, 0.9599], ["Ge", 0.2078, 0.4736, 0.7705], ["O", 0.7428, 0.2097, 0.9108], ["Be", 0.9694, 0.1179, 0.8415], ["O", 0.9264, 0.6471, 0.7058], ["O", 0.3396, 0.1477, 0.6542], ["O", 0.4944, 0.4978, 0.9615], ["O", 0.869, 0.7308, 0.6548], ["O", 0.562, 0.3411, 0.8934], ["O", 0.4364, 0.0664, 0.9066], ["Ge", 0.643, 0.1644, 0.6678], ["O", 0.0391, 0.0159, 0.9588], ["O", 0.0037, 0.581, 0.655], ["O", 0.5808, 0.6467, 0.7936], ["O", 0.3328, 0.9893, 0.7005], ["O", 0.8958, 0.7144, 0.9609], ["O", 0.4713, 0.9938, 0.96], ["Be", 0.9875, 0.7779, 0.7619], ["O", 0.2771, 0.2736, 0.9087], ["O", 0.9928, 0.8843, 0.7883], ["O", 0.8372, 0.404, 0.7194], ["O", 0.344, 0.7977, 0.9054], ["Be", 0.9292, 0.5571, 0.8523], ["O", 0.2337, 0.1227, 0.7947], ["O", 0.3935, 0.6602, 0.8613], ["O", 0.4632, 0.8247, 0.7978], ["Ge", 0.2023, 0.0908, 0.8322], ["O", 0.8002, 0.1859, 0.6547], ["Ge", 0.3801, 0.9157, 0.7862], ["O", 0.9765, 0.0219, 0.657], ["Be", 0.1763, 0.8127, 0.8356], ["O", 0.2568, 0.613, 0.6523], ["Be", 0.1221, 0.35, 0.7188], ["Be", 0.4487, 0.2985, 0.6666], ["Be", 0.1486, 0.3217, 0.8217], ["Be", 0.6152, 0.1737, 0.7919], ["O", 0.1921, 0.0098, 0.921], ["Be", 0.8417, 0.4101, 0.9435], ["Ge", 0.5964, 0.2029, 0.896], ["O", 0.3665, 0.1696, 0.8521], ["Ge", 0.5976, 0.8052, 0.7835], ["Ge", 0.3453, 0.0107, 0.9407], ["O", 0.7958, 0.098, 0.9609], ["O", 0.3399, 0.1619, 0.9611], ["O", 0.9756, 0.0766, 0.7555], ["O", 0.2651, 0.1324, 0.7398], ["O", 0.4856, 0.627, 0.7028], ["O", 0.0937, 0.8994, 0.7405], ["O", 0.7502, 0.9448, 0.7984], ["Be", 0.202, 0.4639, 0.665], ["O", 0.7852, 0.9696, 0.7005], ["O", 0.7504, 0.7388, 0.7027], ["Ge", 0.7344, 0.2414, 0.7339], ["O", 0.5127, 0.4107, 0.754], ["Ge", 0.2014, 0.1646, 0.9395], ["O", 0.9877, 0.1973, 0.8094], ["O", 0.2567, 0.3961, 0.7972], ["O", 0.6854, 0.4478, 0.7951], ["O", 0.2129, 0.8422, 0.6535], ["O", 0.3286, 0.6341, 0.752], ["O", 0.0292, 0.6539, 0.7598], ["Ge", 0.7488, 0.9193, 0.8671], ["Be", 0.4642, 0.4945, 0.6852], ["O", 0.8113, 0.146, 0.7473], ["O", 0.6667, 0.8005, 0.9594], ["Ge", 0.8647, 0.1058, 0.7825], ["Ge", 0.1089, 0.0336, 0.7659], ["O", 0.1727, 0.3035, 0.9593], ["O", 0.3444, 0.9103, 0.8498], ["O", 0.4146, 0.4592, 0.8659], ["O", 0.8971, 0.4093, 0.8422], ["Ge", 0.0357, 0.8582, 0.9418], ["Be", 0.9511, 0.8614, 0.822], ["Ge", 0.0099, 0.5591, 0.7268], ["O", 0.3074, 0.644, 0.961], ["Be", 0.9019, 0.092, 0.7234], ["O", 0.8236, 0.5922, 0.8676], ["O", 0.1287, 0.314, 0.6523], ["O", 0.0832, 0.6519, 0.8434], ["Be", 0.3266, 0.9956, 0.6669], ["O", 0.4713, 0.0783, 0.8063], ["O", 0.6709, 0.8216, 0.6541], ["O", 0.6215, 0.3082, 0.6568]]}, "definitions": "The barrier for holes is the channel's valence edge less the insulator's, and that for electrons is the insulator's conduction edge less the channel's. By our own rule, the glass's valence edge passes over one filled level for every 20 anions, which in oxides usually puts it 0.2 to 0.7 eV under the highest, and with nitrogen can put it further. Its conduction edge passes over up to as many empty levels that are spread over fewer than ten atoms.", "run_times": ["r²SCAN and HSE06 on the channel's crystal (4 atoms): 11 s on 16 vCPUs (Intel Xeon).", "melt, quench and vibrations of the glass with PET-MAD, 6 runs (125 atoms): 2,132 to 2,856 s each on 4 vCPUs (AMD EPYC).", "r²SCAN relaxation of the glass in the DFT code, 6 runs (125 atoms): 240 to 621 s each on 16 vCPUs (Intel Xeon).", "levels of the glass in the DFT code, once with HSE06 and twice with dielectric-dependent PBE0, 6 runs (125 atoms): 459 to 2,367 s each on 16 vCPUs (Intel Xeon).", "melt and quench of the insulator on the channel with PET-MAD, 10 runs (312 atoms): 1,367 to 1,935 s each on 16 vCPUs (AMD EPYC).", "r²SCAN relaxation of the stack in the DFT code, 10 runs (402 atoms): 409 to 1,261 s each on 16 vCPUs (Intel Xeon)."]}